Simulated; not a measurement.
{"series": "one dangling bond's passivants (at H138, a dangling bond on N, backed by two Si) in a stack of Si₃N₄ on Si(001), by the passivant", "what_changes": "the passivant", "about": "These values are gathered from the members' own records, and the series may have further members that aren't given here. A pair of members is compared in the methods that have both. The methods disagree on it if two put it in opposite orders, each by more than any stated margin, and it's otherwise too close to tell if one is within that margin. Signs are counted likewise. A percentage is null where the mean size is within the margin. Agreement between methods doesn't show that they're right.", "quantities": [{"quantity": "the binding energy against the free atoms or radicals, in eV, with the Fermi level at mid-gap in Si", "methods_and_checks": ["Plane-wave PAW DFT, with waves that fade out about a cutoff of 510 eV and end at 561, the one k-point (¼, ¼, ¼) and 0.01 eV of Gaussian smearing. The meta-GGA r²SCAN and the screened hybrid HSE06 each relaxed all the atoms, at a fixed lattice. The learned potential PET-MAD proposed the forms. Each defect is in its lowest held charge, and a group such as OH is whole unless a note says otherwise. A layer's band edges are calculated apart, in the same functional on a k-mesh, and lined up by the potential at its inner atoms. They are the bulk material's, and lack a thin layer's confinement, though a monolayer's are those of the lone sheet. A crystal's have r²SCAN's shift from spin–orbit coupling, which nothing else has, and a glass's lie in the tails of its bands. Against 10 measured activation energies of H₂'s reaction with dangling bonds and of the H's loss, with zero-point terms, HSE06 was 0.35 eV off on average (16% of their size). That missed our marks, but beat predicting no change between like cases. The others' mean misses were: HISS 0.36 eV (17%), r²SCAN 0.39 eV (18%). At the Si and Ge of a channel, its barriers counted from H₂ in the gas were on average 0.33 eV too low (21%), and its energies to free an H atom 0.48 eV too high (18%). Some of the measured barriers count from H₂ dissolved in the oxide, which could move that first error by 0.1 eV (6%) either way. Those are all in Si, SiGe, SiC or SiO₂, and no other material's, passivant's or step's energy was checked. r²SCAN's anharmonic X–H stretches were on average 2.6% from 12 measured ones, some of them on free surfaces. That failed our check, as it did no better between like cases than predicting no change. Against 10 measured levels of dangling bonds at Si and SiC under SiO₂, HSE06 was 0.58 eV off on average (28% of the gap). That failed our check, as it did no better between like cases than predicting no change. On Si its +1/0 levels were on average 0.31 eV too low (28%), and its 0/−1 levels 0.13 eV too high (12%). On SiC those of a C adatom over a second-layer C, which may not be the measured centre, were 2.01 eV too high (62%). Against 46 measured levels of main-group defects in bulk crystals, placed in the middle of such stacks' channels, HSE06 gave a value for 43, and was 0.13 eV off on average (7% of the gap). That missed our marks, but beat predicting no change between like cases. Against 24 measured levels of transition metals placed likewise, HSE06 was 0.18 eV off on average (13% of the gap). That passed our check. Against 9 measured levels in insulators, which are less surely assigned, HSE06 gave a value for 7, and was 0.54 eV off on average (8% of the insulator's calculated gap), mostly too low. That missed our marks, but beat predicting no change between like cases. Against 36 measured valence offsets at insulators, HSE06 was 0.73 eV off on average (36% of their size), mostly too low. That missed our marks, but beat predicting no change between like cases. HSE06's isotropic hyperfine couplings were a median of 22% from 9 measured ones. That missed our marks, but beat predicting no change between like cases. For Si₃N₄ on Si(001), the HSE06 barrier for holes from Si into amorphous Si₃N₄, as a mean over its interfaces, is 0.43 eV (23%) under the median of 5 laboratories' measurements. For Si₃N₄ on Si(001), the HSE06 barrier for electrons from the valence edge of Si into amorphous Si₃N₄, as a mean over its interfaces, is 0.20 eV (6%) under one laboratory's measurement. At the nitride's K centre (a dangling bond on Si with three N behind it), HSE06 had the neutral's spin on that Si, as measured, at 6 of 6 sites, and the measured negative U at 2 of 6 sites (with no value at 1). The mean of its two levels was 1.22 eV too low (27% of the gap). This is no independent check. "], "members": [{"member": "F", "note": "At mid-gap HSE06 has the charge −1 when bare, and 0 with the passivant. The stack was built round an H atom at this site, so a larger passivant may have less room than one that was there as the insulator grew.", "HSE06": 0.82, "HISS": 0.85, "r²SCAN": 0.84}, {"member": "H", "note": "At mid-gap HSE06 has the charge −1 when bare, and 0 with the passivant.", "HSE06": 3.75, "HISS": 3.9, "r²SCAN": 3.61}], "agreement": {"margin": 0.05, "all methods": {"on_each_member's_sign": {"agree": 2, "disagree": 0}, "on_each_pair's_order": {"agree": 1, "disagree": 0}}, "HISS against HSE06": {"on_each_member's_sign": {"agree": 2, "disagree": 0}, "on_each_pair's_order": {"agree": 1, "disagree": 0}, "mean_difference": 0.09, "mean_absolute_difference_as_percent_of_the_mean_size": 3.9, "mean_absolute_difference_in_changes_between_members_as_percent_of_their_mean_size": 4.1}, "r²SCAN against HSE06": {"on_each_member's_sign": {"agree": 2, "disagree": 0}, "on_each_pair's_order": {"agree": 1, "disagree": 0}, "mean_difference": -0.06, "mean_absolute_difference_as_percent_of_the_mean_size": 3.5, "mean_absolute_difference_in_changes_between_members_as_percent_of_their_mean_size": 5.5}}}, {"quantity": "the energy that passivation takes up, in eV, with atoms exchanged with their elements and the Fermi level at mid-gap in Si", "methods_and_checks": ["Plane-wave PAW DFT, with waves that fade out about a cutoff of 510 eV and end at 561, the one k-point (¼, ¼, ¼) and 0.01 eV of Gaussian smearing. The meta-GGA r²SCAN and the screened hybrid HSE06 each relaxed all the atoms, at a fixed lattice. The learned potential PET-MAD proposed the forms. Each defect is in its lowest held charge, and a group such as OH is whole unless a note says otherwise. A layer's band edges are calculated apart, in the same functional on a k-mesh, and lined up by the potential at its inner atoms. They are the bulk material's, and lack a thin layer's confinement, though a monolayer's are those of the lone sheet. A crystal's have r²SCAN's shift from spin–orbit coupling, which nothing else has, and a glass's lie in the tails of its bands. Against 10 measured activation energies of H₂'s reaction with dangling bonds and of the H's loss, with zero-point terms, HSE06 was 0.35 eV off on average (16% of their size). That missed our marks, but beat predicting no change between like cases. The others' mean misses were: HISS 0.36 eV (17%), r²SCAN 0.39 eV (18%). At the Si and Ge of a channel, its barriers counted from H₂ in the gas were on average 0.33 eV too low (21%), and its energies to free an H atom 0.48 eV too high (18%). Some of the measured barriers count from H₂ dissolved in the oxide, which could move that first error by 0.1 eV (6%) either way. Those are all in Si, SiGe, SiC or SiO₂, and no other material's, passivant's or step's energy was checked. r²SCAN's anharmonic X–H stretches were on average 2.6% from 12 measured ones, some of them on free surfaces. That failed our check, as it did no better between like cases than predicting no change. Against 10 measured levels of dangling bonds at Si and SiC under SiO₂, HSE06 was 0.58 eV off on average (28% of the gap). That failed our check, as it did no better between like cases than predicting no change. On Si its +1/0 levels were on average 0.31 eV too low (28%), and its 0/−1 levels 0.13 eV too high (12%). On SiC those of a C adatom over a second-layer C, which may not be the measured centre, were 2.01 eV too high (62%). Against 46 measured levels of main-group defects in bulk crystals, placed in the middle of such stacks' channels, HSE06 gave a value for 43, and was 0.13 eV off on average (7% of the gap). That missed our marks, but beat predicting no change between like cases. Against 24 measured levels of transition metals placed likewise, HSE06 was 0.18 eV off on average (13% of the gap). That passed our check. Against 9 measured levels in insulators, which are less surely assigned, HSE06 gave a value for 7, and was 0.54 eV off on average (8% of the insulator's calculated gap), mostly too low. That missed our marks, but beat predicting no change between like cases. Against 36 measured valence offsets at insulators, HSE06 was 0.73 eV off on average (36% of their size), mostly too low. That missed our marks, but beat predicting no change between like cases. HSE06's isotropic hyperfine couplings were a median of 22% from 9 measured ones. That missed our marks, but beat predicting no change between like cases. For Si₃N₄ on Si(001), the HSE06 barrier for holes from Si into amorphous Si₃N₄, as a mean over its interfaces, is 0.43 eV (23%) under the median of 5 laboratories' measurements. For Si₃N₄ on Si(001), the HSE06 barrier for electrons from the valence edge of Si into amorphous Si₃N₄, as a mean over its interfaces, is 0.20 eV (6%) under one laboratory's measurement. At the nitride's K centre (a dangling bond on Si with three N behind it), HSE06 had the neutral's spin on that Si, as measured, at 6 of 6 sites, and the measured negative U at 2 of 6 sites (with no value at 1). The mean of its two levels was 1.22 eV too low (27% of the gap). This is no independent check. "], "members": [{"member": "F", "note": "At mid-gap HSE06 has the charge −1 when bare, and 0 with the passivant. The stack was built round an H atom at this site, so a larger passivant may have less room than one that was there as the insulator grew.", "HSE06": -0.04, "HISS": -0.21, "r²SCAN": 0.02}, {"member": "H", "note": "At mid-gap HSE06 has the charge −1 when bare, and 0 with the passivant.", "HSE06": -1.49, "HISS": -1.64, "r²SCAN": -1.28}, {"member": "S in place of the N", "note": "At mid-gap HSE06 has the charge −1 when bare, and 0 with the passivant.", "HSE06": 0.31, "HISS": 0.36, "r²SCAN": 0.44}], "agreement": {"margin": 0.05, "all methods": {"on_each_member's_sign": {"agree": 2, "disagree": 0, "too_close_to_tell": 1}, "on_each_pair's_order": {"agree": 3, "disagree": 0}}, "HISS against HSE06": {"on_each_member's_sign": {"agree": 2, "disagree": 0, "too_close_to_tell": 1}, "on_each_pair's_order": {"agree": 3, "disagree": 0}, "mean_difference": -0.09, "mean_absolute_difference_as_percent_of_the_mean_size": 20.1, "mean_absolute_difference_in_changes_between_members_as_percent_of_their_mean_size": 12.2}, "r²SCAN against HSE06": {"on_each_member's_sign": {"agree": 2, "disagree": 0, "too_close_to_tell": 1}, "on_each_pair's_order": {"agree": 3, "disagree": 0}, "mean_difference": 0.133, "mean_absolute_difference_as_percent_of_the_mean_size": 21.7, "mean_absolute_difference_in_changes_between_members_as_percent_of_their_mean_size": 8.3}}}]}